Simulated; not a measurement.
{"formula": "Sc4SiAsTe2", "space_group": "P2/m", "property": "electric field gradients and quadrupole couplings", "method": {"name": "r²SCAN", "program": "dft", "known_error": "In our tests on 74 crystals, 83 quadrupole couplings of various elements lay typically 10% from the measured ones, and within 25% four times in five, though small ones can be far off."}, "notes": ["The gradients are for atoms at rest. Vzz is the tensor's principal value of largest size. A coupling is the size of eQVzz/h, for the isotope's tabulated quadrupole moment Q (Stone, IAEA, INDC(NDS)-0833, 2021). A site's number counts its element's sites in the structure's order.", "Spin–orbit coupling is left out, which can move the gradients at and beside Te. In our tests it moved some heavy elements' by next to nothing, and Bi's in Bi₂Se₃ by over half."], "caution": "Some of these results are doubtful; see the notes after them.", "structure": {"cell": {"a": 6.913, "b": 3.988, "c": 7.064, "beta": 108.96}, "sites": [["Sc", "2m", 0.2572, 0, 0.7855], ["Sc", "2n", 0.2347, 0.5, 0.2155], ["Si", "1a", 0, 0, 0], ["As", "1e", 0.5, 0.5, 0], ["Te", "1f", 0, 0.5, 0.5], ["Te", "1g", 0.5, 0, 0.5]], "relaxed_in": "r²SCAN", "starting_structure": "a calculated one from the Alexandria database"}, "values": {"sites": {"Sc1": {"Vzz_1e21_V_per_m2": -0.92, "asymmetry": 0.2, "isotope": "45Sc", "quadrupole_coupling_size_MHz": 4.91, "highest_NQR_line_MHz": 1.05}, "Sc2": {"Vzz_1e21_V_per_m2": 0.8, "asymmetry": 0.32, "isotope": "45Sc", "quadrupole_coupling_size_MHz": 4.26, "highest_NQR_line_MHz": 0.903}, "Si": {"Vzz_1e21_V_per_m2": -0.29, "asymmetry": 0.82}, "As": {"Vzz_1e21_V_per_m2": 0.15, "asymmetry": 0.58, "Vzz_axis": "at 48° to its shortest bond (to Sc)", "isotope": "75As", "quadrupole_coupling_size_MHz": 1.16, "highest_NQR_line_MHz": 0.61}, "Te1": {"Vzz_1e21_V_per_m2": 3.7, "asymmetry": 0.51}, "Te2": {"Vzz_1e21_V_per_m2": 3.61, "asymmetry": 0.46}}}, "ground_state": {"method": "r²SCAN", "program": "dft", "energy_above_hull_meV_per_atom": 21, "magnetic_order": "none"}, "notes_on_the_results": {"notes": ["At As, a coarser mesh of k-points changes the gradient by 18%.", "By Löwdin's projections, As's p orbital along the axis of Vzz holds 1.41 electrons, and the two across it 1.40 each on average. These counts move charge from anions to cations, so they compare only between sites with like neighbours, and to about 0.03 electron. In our tests an imbalance of under 0.2 electron followed the gradient poorly.", "At Sc1, Sc2, Si, Te1 and Te2, a coarser mesh of k-points may change the gradient by up to a quarter, or by 0.04 × 10²¹ V/m² where it is small.", "Where the asymmetry is near 1, Vzz's sign and axis say little."]}, "run_times": {"this_property": ["r²SCAN single point with electric field gradients, 2 runs (8 atoms): 17 s (1,008 k-points) and 33 s (2,112 k-points) on 16 vCPUs (AMD EPYC).", "r²SCAN single point (8 atoms, 480 k-points): 15 s on 16 vCPUs (AMD EPYC).", "Together these used 17 vCPU-minutes."]}}